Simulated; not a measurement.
{"formula": "Sc2GaP", "space_group": "Cmcm", "property": "electric field gradients and quadrupole couplings", "method": {"name": "r²SCAN", "program": "dft", "known_error": "In our tests on 74 crystals, 83 quadrupole couplings of various elements lay typically 10% from the measured ones, and within 25% four times in five, though small ones can be far off."}, "notes": ["The gradients are for atoms at rest. Vzz is the tensor's principal value of largest size. A coupling is the size of eQVzz/h, for the isotope's tabulated quadrupole moment Q (Stone, IAEA, INDC(NDS)-0833, 2021). A site's number counts its element's sites in the structure's order."], "caution": "Some of these results are doubtful; see the notes after them.", "structure": {"cell": {"a": 3.861, "b": 21.032, "c": 3.836}, "sites": [["Sc", "4c", 0, 0.0676, 0.25], ["Sc", "4c", 0, 0.3125, 0.25], ["Ga", "4c", 0, 0.4612, 0.25], ["P", "4c", 0, 0.1885, 0.25]], "relaxed_in": "r²SCAN", "starting_structure": "a calculated one from the Alexandria database"}, "values": {"sites": {"Sc1": {"Vzz_1e21_V_per_m2": -1.92, "asymmetry": 0.56, "isotope": "45Sc", "quadrupole_coupling_size_MHz": 10.2, "highest_NQR_line_MHz": 2.12}, "Sc2": {"Vzz_1e21_V_per_m2": 0.03}, "Ga": {"Vzz_1e21_V_per_m2": -2.5, "asymmetry": 0.26, "Vzz_axis": "along a", "isotope": "69Ga", "quadrupole_coupling_size_MHz": 10.3, "highest_NQR_line_MHz": 5.23}, "P": {"Vzz_1e21_V_per_m2": -2.23, "asymmetry": 0.08}}}, "ground_state": {"method": "r²SCAN", "program": "dft", "energy_above_hull_meV_per_atom": 8, "magnetic_order": "none"}, "notes_on_the_results": {"notes": ["By Löwdin's projections, Ga's p orbital along the axis of Vzz holds 0.97 electrons, and the two across it 0.86 each on average. These counts move charge from anions to cations, so they compare only between sites with like neighbours, and to about 0.03 electron. In our tests an imbalance of under 0.2 electron followed the gradient poorly.", "At Sc1, Sc2 and P, a coarser mesh of k-points may change the gradient by up to a quarter, or by 0.04 × 10²¹ V/m² where it is small.", "At Sc2 the asymmetry comes out as 0.17, and 45Sc's coupling and highest NQR line as 0.176 and 0.038 MHz. Only Vzz is given as a value, and it shows only that the gradient is near zero, since in a metal so small a one may be mostly the k-mesh's noise."]}, "run_times": {"this_property": ["r²SCAN single point with electric field gradients, 2 runs (8 atoms): 11 s (1,152 k-points) and 19 s (2,700 k-points) on 16 vCPUs (AMD EPYC).", "r²SCAN single point (8 atoms, 640 k-points): 28 s on 4 vCPUs (AMD EPYC).", "Together these used 9.9 vCPU-minutes."]}}